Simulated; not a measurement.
{"material": "Ni3Sb", "space_group": "Pmmn (59)", "method": "Plane-wave PAW DFT in our DFT code, on a perfect, fully ordered crystal, which may really be disordered, or stable only at another pressure or temperature. The main method, r²SCAN, relaxed it at 0 K within its space group, and searched its primitive cell for a lower electronic or magnetic state. Its Fermi surface is in r²SCAN, PBEsol, LAK (the meta-GGA of Lebeda, Aschebrock and Kümmel), HSE06 and r²SCAN with spin–orbit coupling, all from that structure and any moments, with no further search. Spin–orbit coupling is left out unless it's named. The interpolated bands were cut into sheets at a row of energies, for a thermal mean at 295 K, and Chambers's formula was summed over the electrons' semiclassical orbits on them, without magnetic breakdown. Except in any section on phonons, the scattering isn't calculated. Every state is assumed to have either the same mean free path λ or the same relaxation time, whose size then cancels from the weak-field Hall coefficient. In PBEsol, LAK, HSE06 and r²SCAN with spin–orbit coupling the sheets are the program's coarser ones, since the run with the usual ones failed. The Hall tensors for assumed scattering in PBEsol, LAK, HSE06 and r²SCAN with spin–orbit coupling, at 295 K, and any bands' parts of them, come instead from further runs, in which our own code summed the weak-field limit of Chambers's formula over the sheets' triangles, with no orbits. Those sheets were cut at the usual accuracy, though in PBEsol, HSE06 and r²SCAN with spin–orbit coupling without the program's optional refinement.", "definitions": "The Hall tensor R is that of E = (R B) × J, and is negative for electrons. Its mean is a third of its trace. The Hall density is 1/|eR|, from that mean, and counts the carriers only for a single round pocket. ρλ is the resistivity times an equal path, and its mean is that of the mean conductivity. The Hall mobility is the size of the mean R over the mean resistivity, so in an anisotropic metal it mixes directions. It's left out where the anisotropy is extreme, or puts it above the mobility for every choice of axes. The ballistic conductance is per area of the named plane. x lies along a, y in the plane of a and b, and z at right angles to both.", "tests": "Our tests, as shares of a Hall tensor's largest component (or of 0.5e-10 m³/C, if that is more), for assumed scattering: in the main method, finer meshes and sheets moved about 4,000 metals' tensors at 0 K by a median 0.3%, about one in 100 by over 10%, and the worst by 56%. Our own sum over the triangles stands in for the orbits where the usual sheets failed, where ρλ differs over tenfold between directions, or where the tensors at 0 and 295 K lie very far apart. In PBEsol, VASP with BoltzTraP2 repeated 131 cells of up to 8 atoms within a median 2.5% for equal paths and 5% for equal times, though a tenth were over about 20% off, and the worst 73%. The finer settings moved the mean transverse magnetoresistance at 100 T nm by a median 0.3% of itself and up to 20%, where it's over 0.001%. HSE06's k-mesh is twice as coarse as the others', and neither it nor the phonons' meshes were tested.", "lab_check": "Our Hall coefficients missed their lab check, which was fixed beforehand for equal paths. In 15 nonmagnetic compounds at room temperature, two of them silicides and none an aluminide, the main method's differed from the measured ones by a median 59%, with one sign wrong, and 5 of 14 elements' signs were wrong too. For equal times the compounds' differed by 57%, with no sign wrong. With the phonons' own scattering they differed by 39%, with no sign wrong, in the 14 that gave a value. Most of the measurements are of films or were read off figures, and three doubtful ones were left out. Other studies of three of our worst misses, which we looked for only afterwards, differ from those used by up to tenfold and lie nearer to ours, so these figures may overstate our errors up to twofold.", "series": ["The Ni–Sb system: Hall coefficients", "Crystals in Pmmn with 2+4 Ni and 2 X in the primitive cell: Hall coefficients"], "doubts": ["Some of these results are doubtful; see the notes after them."], "with_the_phonons'_scattering": "Its phonons weren't calculated, so its stability is unchecked too.", "Hall_coefficient_at_295_K_for_assumed_scattering_1e-10_m3_C": {"r²SCAN": {"equal_mean_free_paths": {"field along a": 0.747, "field along b": -0.5, "field along c": 0.16, "mean": 0.135}, "equal_relaxation_times": {"field along a": 1.35, "field along b": -0.266, "field along c": 0.098, "mean": 0.394}}, "PBEsol": {"equal_mean_free_paths": {"field along a": 0.713, "field along b": -0.536, "field along c": 0.152, "mean": 0.11}, "equal_relaxation_times": {"field along a": 1.38, "field along b": -0.377, "field along c": 0.052, "mean": 0.352}}, "LAK": {"equal_mean_free_paths": {"field along a": 0.822, "field along b": -0.494, "field along c": 0.188, "mean": 0.172}, "equal_relaxation_times": {"field along a": 1.37, "field along b": -0.187, "field along c": 0.168, "mean": 0.451}}, "HSE06": {"equal_mean_free_paths": {"field along a": 0.947, "field along b": -0.445, "field along c": 0.036, "mean": 0.179}, "equal_relaxation_times": {"field along a": 1.7, "field along b": -0.322, "field along c": 0.007, "mean": 0.461}}, "r²SCAN with spin–orbit coupling": {"equal_mean_free_paths": {"field along a": 0.825, "field along b": -0.597, "field along c": 0.207, "mean": 0.145}, "equal_relaxation_times": {"field along a": 1.57, "field along b": -0.396, "field along c": 0.173, "mean": 0.448}}}, "its_mean_for_equal_paths": {"sign": "All 5 methods with a value have it positive, though they share that assumption.", "range_across_methods_1e-10_m3_C": 0.069, "as_percent_of_their_mean_size": 47.0}, "from_that_mean": {"r²SCAN": {"sign": "as of holes", "Hall_density_1e22_per_cm3": 46.1, "Hall_density_per_atom": 5.78, "Hall_mobility_for_each_nm_of_path_cm2_V_s": 0.157}, "PBEsol": {"sign": "as of holes", "Hall_density_1e22_per_cm3": 56.9, "Hall_density_per_atom": 7.14, "Hall_mobility_for_each_nm_of_path_cm2_V_s": 0.126}, "LAK": {"sign": "as of holes", "Hall_density_1e22_per_cm3": 36.2, "Hall_density_per_atom": 4.54, "Hall_mobility_for_each_nm_of_path_cm2_V_s": 0.201}, "HSE06": {"sign": "as of holes", "Hall_density_1e22_per_cm3": 34.8, "Hall_density_per_atom": 4.36, "Hall_mobility_for_each_nm_of_path_cm2_V_s": 0.212}, "r²SCAN with spin–orbit coupling": {"sign": "as of holes", "Hall_density_1e22_per_cm3": 43.0, "Hall_density_per_atom": 5.39, "Hall_mobility_for_each_nm_of_path_cm2_V_s": 0.166}}, "by_band_in_r²SCAN_for_equal_paths": {"about": "The bands near the Fermi level, upwards in energy, but for those with next to no part. Two that a screw axis sticks together on a face of the zone count as one.", "bands": [{"percent_of_the_conductivity": 16.0, "part_of_the_mean_Hall_coefficient_1e-10_m3_C": 0.841}, {"percent_of_the_conductivity": 57.4, "part_of_the_mean_Hall_coefficient_1e-10_m3_C": -0.155}, {"percent_of_the_conductivity": 26.6, "part_of_the_mean_Hall_coefficient_1e-10_m3_C": -0.551}]}, "magnetoresistance": {"about": "The rise of the resistivity in a field, in % and to no finer than 0.001, for equal paths. It depends only on the field times the path. A mean is over fields and currents along x, y and z. These values have no lab check.", "transverse_mean": {"r²SCAN": {"100 T nm": 1.4, "1000 T nm": 33.0}, "PBEsol": {"100 T nm": 1.3, "1000 T nm": 33.0}, "LAK": {"100 T nm": 1.4, "1000 T nm": 33.0}, "HSE06": {"100 T nm": 1.6, "1000 T nm": 34.0}, "r²SCAN with spin–orbit coupling": {"100 T nm": 1.6, "1000 T nm": 38.0}}, "longitudinal_mean": {"r²SCAN": {"100 T nm": 0.9, "1000 T nm": 18.0}, "PBEsol": {"100 T nm": 0.81, "1000 T nm": 17.0}, "LAK": {"100 T nm": 0.94, "1000 T nm": 18.0}, "HSE06": {"100 T nm": 1.1, "1000 T nm": 19.0}, "r²SCAN with spin–orbit coupling": {"100 T nm": 0.8, "1000 T nm": 16.0}}, "in_r²SCAN_at_100_T_nm": {"field along x": {"current along x": 0.36, "current along y": 1.9, "current along z": 1.1}, "field along y": {"current along x": 0.81, "current along y": 1.5, "current along z": 1.8}, "field along z": {"current along x": 0.69, "current along y": 2.3, "current along z": 0.8}}}, "Fermi_surface": {"r²SCAN": {"rho_lambda_1e-16_ohm_m2": {"along a": 6.81, "along b": 11.4, "along c": 8.75, "mean": 8.61}, "mean_speed_1e5_m_s": 4.48, "ballistic_conductance_1e15_S_m2": {"(001)": 0.858, "(100)": 0.976, "(010)": 0.742, "(110)": 0.923, "(101)": 0.96, "(011)": 0.796, "(111)": 0.896}}, "PBEsol": {"rho_lambda_1e-16_ohm_m2": {"along a": 6.82, "along b": 11.7, "along c": 8.84, "mean": 8.69}, "mean_speed_1e5_m_s": 4.2, "ballistic_conductance_1e15_S_m2": {"(001)": 0.849, "(100)": 0.973, "(010)": 0.728, "(110)": 0.915, "(101)": 0.954, "(011)": 0.785, "(111)": 0.89}}, "LAK": {"rho_lambda_1e-16_ohm_m2": {"along a": 6.8, "along b": 11.3, "along c": 8.7, "mean": 8.56}, "mean_speed_1e5_m_s": 4.55, "ballistic_conductance_1e15_S_m2": {"(001)": 0.863, "(100)": 0.98, "(010)": 0.748, "(110)": 0.927, "(101)": 0.963, "(011)": 0.803, "(111)": 0.9}}, "HSE06": {"rho_lambda_1e-16_ohm_m2": {"along a": 6.72, "along b": 11.4, "along c": 8.51, "mean": 8.47}, "mean_speed_1e5_m_s": 6.81, "ballistic_conductance_1e15_S_m2": {"(001)": 0.884, "(100)": 0.985, "(010)": 0.753, "(110)": 0.938, "(101)": 0.98, "(011)": 0.809, "(111)": 0.908}}, "r²SCAN with spin–orbit coupling": {"rho_lambda_1e-16_ohm_m2": {"along a": 6.85, "along b": 11.8, "along c": 8.82, "mean": 8.72}, "mean_speed_1e5_m_s": 4.4, "ballistic_conductance_1e15_S_m2": {"(001)": 0.849, "(100)": 0.963, "(010)": 0.72, "(110)": 0.914, "(101)": 0.95, "(011)": 0.786, "(111)": 0.886}}}, "at_0_K": {"Hall_coefficient_1e-10_m3_C": {"r²SCAN": {"equal_mean_free_paths": {"field along a": 0.553, "field along b": -0.514, "field along c": 0.218, "mean": 0.086}, "equal_relaxation_times": {"field along a": 1.26, "field along b": -0.259, "field along c": 0.092, "mean": 0.366}}}, "largest_change_of_a_component_with_finer_meshes_and_sheets_in_r²SCAN": {"equal_mean_free_paths": {"1e-10_m3_C": 0.001, "percent_of_the_largest_component": 0.2}, "equal_relaxation_times": {"1e-10_m3_C": 0.003, "percent_of_the_largest_component": 0.3}}}, "second_code": {"method": "VASP 6.6.1's PBEsol bands on the same structure, interpolated by BoltzTraP2 and summed at 295 K by our own code. That interpolation converges slowly where bands cross, so its values on a coarser mesh are given too.", "Hall_coefficient_1e-10_m3_C_from_8316_distinct_k_points": {"equal_mean_free_paths": {"field along a": 0.762, "field along b": -0.573, "field along c": 0.128, "mean": 0.106}, "equal_relaxation_times": {"field along a": 1.44, "field along b": -0.439, "field along c": 0.069, "mean": 0.357}}, "Hall_coefficient_1e-10_m3_C_from_3808_distinct_k_points": {"equal_mean_free_paths": {"field along a": 0.814, "field along b": -0.586, "field along c": 0.137, "mean": 0.122}, "equal_relaxation_times": {"field along a": 1.51, "field along b": -0.468, "field along c": 0.129, "mean": 0.391}}, "largest_difference_from_dft's_PBEsol_as_percent_of_its_largest_component": {"equal_mean_free_paths": 6.9, "equal_relaxation_times": 4.5}}, "copper_calculated_likewise": {"Hall_coefficient_at_295_K_1e-10_m3_C": {"with_the_phonons'_scattering": {"r²SCAN": -0.399, "PBEsol": -0.389, "RPBE": -0.477}, "equal_mean_free_paths": {"r²SCAN": -0.357, "PBEsol": -0.358, "LAK": -0.35, "HSE06": -0.375}, "equal_relaxation_times": {"r²SCAN": -0.452, "PBEsol": -0.453, "LAK": -0.444, "HSE06": -0.472}}, "transverse_magnetoresistance_at_100_T_nm_percent": {"r²SCAN": 0.027, "PBEsol": 0.027, "LAK": 0.027, "HSE06": 0.028}}, "structure_in_r²SCAN": {"conventional_cell": {"lengths_A": [4.2447, 5.2729, 4.479], "angles_deg": [90.0, 90.0, 90.0]}, "primitive_vectors_A": [[4.2447, 0.0, 0.0], [0.0, 5.2729, 0.0], [0.0, 0.0, 4.479]], "fractional_sites": [["Ni", 0.0, 0.0, 0.1851], ["Ni", 0.5, 0.5, 0.8149], ["Ni", 0.0, 0.7504, 0.6731], ["Ni", 0.0, 0.2496, 0.6731], ["Ni", 0.5, 0.2504, 0.3269], ["Ni", 0.5, 0.7496, 0.3269], ["Sb", 0.0, 0.5, 0.179], ["Sb", 0.5, 0.0, 0.821]]}, "notes_on_the_results": {"doubts": ["In HSE06 the program warned of a possible lower state, with a gap or unpaired spins, though true metals can get that warning too. None was searched for.", "In r²SCAN its bands' parts of the mean Hall coefficient for equal paths nearly cancel, so unequal scattering could change even its sign."]}, "run_times": ["r²SCAN relaxation of the crystal, with a search for lower electronic states, in our DFT code (8 atoms): 118 s on 32 vCPUs (AMD EPYC).", "r²SCAN Fermi sheets at 295 K, with their orbits in a magnetic field, in our DFT code (8 atoms): 720 s on 16 vCPUs (AMD EPYC 9755).", "r²SCAN Fermi sheets at 0 K, with their orbits in a magnetic field, in our DFT code, 2 runs (8 atoms): 20 to 103 s each on 16 vCPUs (AMD EPYC 9755, AMD EPYC 9R45).", "PBEsol Fermi sheets at 295 K, with their orbits in a magnetic field, in our DFT code, in which at least one calculation stopped for want of memory: 139 s on 16 vCPUs (AMD EPYC 9755).", "PBEsol Fermi sheets at 295 K, with their orbits in a magnetic field, in our DFT code (8 atoms): 36 s on 16 vCPUs (AMD EPYC 9755).", "LAK Fermi sheets at 295 K, with their orbits in a magnetic field, in our DFT code, in which at least one calculation stopped for want of memory: 63 s on 16 vCPUs (AMD EPYC 9R45).", "LAK Fermi sheets at 295 K, with their orbits in a magnetic field, in our DFT code (8 atoms): 52 s on 16 vCPUs (AMD EPYC 9755).", "HSE06 Fermi sheets at 295 K, with their orbits in a magnetic field, in our DFT code, in which at least one calculation stopped for want of memory: 149 s on 16 vCPUs (Intel Xeon).", "HSE06 Fermi sheets at 295 K, with their orbits in a magnetic field, in our DFT code (8 atoms): 74 s on 16 vCPUs (AMD EPYC 9755).", "r²SCAN with spin–orbit coupling Fermi sheets at 295 K, with their orbits in a magnetic field, in our DFT code, in which at least one calculation stopped for want of memory: 128 s on 16 vCPUs (AMD EPYC).", "r²SCAN with spin–orbit coupling Fermi sheets at 295 K, with their orbits in a magnetic field, in our DFT code (8 atoms): 137 s on 16 vCPUs (AMD EPYC 9755).", "PBEsol Fermi sheets at 295 K, for the sum over their triangles, in our DFT code (8 atoms): 28 s on 16 vCPUs (AMD EPYC).", "LAK Fermi sheets at 295 K, for the sum over their triangles, in our DFT code, 2 runs (8 atoms): 41 to 184 s each on 16 vCPUs (AMD EPYC).", "HSE06 Fermi sheets at 295 K, for the sum over their triangles, in our DFT code (8 atoms): 87 s on 16 vCPUs (AMD EPYC).", "r²SCAN with spin–orbit coupling Fermi sheets at 295 K, for the sum over their triangles, in our DFT code (8 atoms): 94 s on 16 vCPUs (AMD EPYC)."]}